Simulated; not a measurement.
{"formula": "NiO", "space_group": "Fm-3m", "property": "the band gap in LAK, TASK, mTASK or HLE17, semilocal stand-ins for a hybrid", "method": {"name": "a meta-GGA made for gaps, starting from the crystal as relaxed in r²SCAN+U (U = 2.4 eV on Ni)", "program": "VASP 6.6.1", "settings": {"functional": "LAK"}, "run_in": "LAK", "in_general": "Each meta-GGA is self-consistent on the ground state's structure and magnetic order, without spin–orbit coupling. In our tests against measured gaps, mean errors for s–p semiconductors and wide-gap insulators were: TASK +0.1 and −0.5 eV, mTASK +0.4 and +0.5, LAK −0.2 and −2.4, HLE17 −0.3 and −1.7, and r²SCAN −0.6 and −2.5. All were low for oxides with empty d shells, and TASK averaged −0.7 in oxides and fluorides. VASP gives the levels, and our own scripts find the band edges. Any check in GPAW calls Libxc through a wrapper of our own for LAK and HLE17, and makes some of its PAW files afresh."}, "values": {"band_gap_in_LAK_in_eV": 2.82, "excess_of_the_least_direct_gap_over_the_band_gap_in_LAK_in_eV": 0.23}, "structure": {"cell": {"a": 4.183}, "sites": [["Ni", "4a", 0, 0, 0], ["O", "4b", 0.5, 0.5, 0.5]], "relaxed_in": "r²SCAN+U (U = 2.4 eV on Ni)", "starting_structure": "a measured one from the Crystallography Open Database"}, "notes_on_the_results": {"notes": ["Band gap in LAK, by VASP, on the structure and in the magnetic order that r²SCAN+U gave: 2.82 eV, indirect. The least direct gap is 3.05 eV. That is in the zone of the magnetic cell, which is twice as large as the crystal's primitive cell and folds its bands.", "Band gap in r²SCAN+U itself, by our DFT code in the ground state: 3.44 eV, indirect.", "Moments within atomic spheres in LAK: Ni 1.62 μB (r²SCAN+U has 1.66)."]}, "run_times": {"this_calculation": ["VASP, LAK ground state and band-edge search, including its r²SCAN start (4 atoms, 256 k-points, spin-polarised): 2.5 min on 16 vCPUs (Intel Xeon)."]}}